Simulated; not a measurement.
{"material": "amorphous La₅₅Si₄₅ oxide", "nominal_atomic_percent": {"La": 20.18, "O": 63.3, "Si": 16.51}, "how_its_cells_were_made": "The learned potential PET-MAD-S 1.6 cooled 6 melts of about 99 atoms (starting temperature 3600 to 4100 K) at 80 to 91 K/ps, with its pressure corrected to DFT's, to 45% of their starting temperature, and then to 300 K in a few ps. VASP, in r²SCAN+rVV10 without spin, then relaxed each glass's atoms and volume at 0 K. Springs kept the hot anions from pairing. So fast a quench leaves more disorder than a real glass has, and the composition may really crystallise or unmix.", "cell": "Number 3 of 6. One cell's values scatter about the glass's.", "atoms_in_the_cell": {"La": 20, "O": 62, "Si": 16}, "structure": {"method": "A learned potential's quench, last relaxed in r²SCAN+rVV10 by our DFT code.", "cubic_cell_side_angstrom": 11.274, "positions_angstrom": {"La": [[0.05, 9.68, 5.63], [5.23, 4.06, 1.34], [3.81, 7.47, 3.88], [11.21, 7.09, 3.14], [10.51, 6.37, 10.97], [10.51, 10.29, 1.19], [5.07, 3.48, 5.34], [9.68, 4.37, 5.7], [1.49, 6.44, 6.7], [7.27, 5.34, 9.06], [2.24, 1.66, 11.26], [6.75, 7.88, 0.22], [1.84, 1.79, 7.02], [6.8, 0.41, 0.53], [6.22, 8.03, 7.13], [5.22, 2.25, 9.06], [9.89, 2.6, 1.75], [3.29, 6.56, 10.7], [7.73, 0.45, 7.04], [7.74, 9.61, 3.78]], "O": [[9.8, 2.58, 4.26], [7.6, 2.95, 9.77], [7.62, 5.02, 4.82], [0.76, 5.55, 9.38], [0.59, 4.92, 4.52], [0.35, 0.24, 8.05], [1.51, 7.98, 4.63], [9.12, 0.12, 5.09], [5.35, 5.32, 3.57], [6.38, 0.32, 2.92], [3.28, 8.6, 1.82], [2.61, 4.56, 2.85], [0.85, 3.27, 1.27], [0.08, 0.88, 10.76], [4.54, 9.62, 4.15], [3.92, 8.05, 6.41], [3.22, 6.11, 8.34], [5.04, 2.04, 0.11], [0.34, 0.78, 5.36], [3.34, 0.59, 9.31], [1.57, 8.76, 7.42], [5.99, 10.33, 6.18], [3.06, 5.43, 5.25], [10.16, 9.12, 3.6], [8.47, 8.66, 5.88], [1.47, 2.86, 9.28], [5.85, 11.14, 9.44], [9.36, 1.13, 9.02], [4.28, 10.06, 11.2], [10.83, 8.05, 1.03], [8.0, 5.74, 0.1], [2.48, 2.93, 5.01], [4.99, 6.42, 0.76], [1.8, 10.65, 0.83], [0.36, 4.03, 7.27], [9.87, 5.24, 1.86], [1.31, 6.01, 1.09], [3.76, 3.55, 7.5], [5.58, 5.41, 7.12], [6.08, 7.29, 9.36], [8.36, 6.42, 7.31], [4.86, 2.51, 3.03], [7.67, 3.78, 1.84], [7.58, 6.44, 2.56], [6.13, 2.02, 6.89], [8.79, 3.07, 7.44], [8.89, 0.89, 0.76], [7.74, 9.57, 1.43], [8.85, 7.82, 10.04], [10.16, 8.34, 7.81], [10.19, 10.07, 9.82], [5.0, 4.63, 9.55], [6.35, 7.5, 4.57], [10.19, 3.71, 9.59], [3.28, 10.6, 6.44], [3.86, 0.14, 2.13], [4.49, 0.82, 4.77], [10.68, 0.64, 2.9], [7.95, 9.7, 8.37], [3.03, 4.24, 0.3], [10.43, 6.83, 5.72], [3.92, 9.32, 8.7]], "Si": [[6.74, 6.05, 3.97], [10.31, 1.06, 4.43], [8.99, 2.72, 8.99], [4.32, 4.98, 8.07], [9.22, 9.01, 9.02], [0.45, 4.04, 8.9], [3.11, 9.16, 7.27], [9.3, 7.53, 6.64], [1.86, 4.52, 1.39], [8.27, 5.25, 1.64], [3.24, 10.1, 1.29], [4.33, 10.61, 9.63], [4.9, 0.91, 3.16], [4.59, 10.59, 5.39], [2.11, 4.36, 4.42], [10.76, 0.3, 9.39]]}}, "density": {"method": "The volume that VASP's r²SCAN+rVV10 gave after the learned potential's quench.", "known_error": "It was 4% from the measured density (root mean square) in 45 oxide glasses and dense films.", "g_per_cm3": 4.89}, "thermal_conductivity": {"method": "Calculated by the harmonic theory of Allen and Feldman, in r²SCAN+rVV10 without spin, by our plane-wave PAW DFT code. That relaxed the cell's atoms again at its volume, to 0.003 eV/Å, and found its force constants by perturbation theory, at 500 eV and Γ. They were interpolated to 4×4×4 wavevectors, with the long-ranged forces of the Born charges. A mode's diffusivity sums its couplings to the others by the heat flux, and we gave that sum's delta function a Gaussian's standard deviation of 1.1 meV, which is four spacings of the lower half of the modes. The modes have Bose–Einstein statistics, and the structure is frozen at every temperature. Anharmonicity, the long free paths of sound waves, any electrons' heat and a film's interfaces are left out.", "known_error": "It usually reads low, and it failed its check on films. For about 55 bulk oxide glasses at room temperature, it gave a median 0.8 of the measured value, and 0.65 to 1.1 for eight in ten. About a quarter of those were measured as diffusivities, which we multiplied by our own heat capacities. For 19 oxide and nitride films the median was 0.8 too, but that range was 0.5 to 1.6, and it predicted the changes between one laboratory's films no better than assuming none. In–Zn and In–Ga–Zn oxides read 0.45 to 0.75, and no oxide of Hf or Zr could be checked. Other temperatures are nearly unchecked, and the cold values can be much lower still, as Si₃N₄'s was at 100 K.", "cautions": ["Some of these results are doubtful; see the notes after them."], "at_300_k_w_per_m_k": 0.659, "along_x_y_and_z_at_300_k_w_per_m_k": [0.587, 0.684, 0.705], "by_temperature_w_per_m_k": {"100 K": 0.382, "150 K": 0.495, "200 K": 0.57, "250 K": 0.622, "300 K": 0.659, "400 K": 0.708, "500 K": 0.737, "600 K": 0.755}, "notes_on_the_results": {"cautions": ["In this cell, some interpolated modes away from Γ are imaginary, and are left out."]}}, "dielectric_response": {"method": "Perturbation theory in r²SCAN+rVV10 by our DFT code, on a shifted 2×2×2 mesh, with the ions' part from the harmonic modes at Γ. One soft mode can dominate that part in a cell.", "known_error": "These weren't themselves checked against measurements. In 356 oxide cells both constants were a median 2% above those of a method in VASP, whose static constant erred by about 25% against measured oxides. That one was 1.6 to 1.8 times too high for five of nine films with much La or Zr, and only 0.4 to 0.6 of the four highest measured constants, those of Nb₂O₅, SrTa₂O₆, LaLuO₃ and a bismuth borate.", "electronic_dielectric_constant": 3.4, "static_dielectric_constant": 17.8, "mean_born_charges_e": {"La": 4.04, "O": -2.12, "Si": 3.16}}, "run_times": ["r²SCAN+rVV10 relaxation, perturbation theory with a field and Allen–Feldman sums in our DFT code (98 atoms): 531 s on 16 vCPUs (AMD EPYC)."]}